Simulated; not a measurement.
{"formula": "Sr6CuAg", "space_group": "P-31c", "property": "electric field gradients and quadrupole couplings", "method": {"name": "r²SCAN", "program": "dft", "known_error": "In our tests on 74 crystals, 83 quadrupole couplings of various elements lay typically 10% from the measured ones, and within 25% four times in five, though small ones can be far off."}, "notes": ["The gradients are for atoms at rest. Vzz is the tensor's principal value of largest size. A coupling is the size of eQVzz/h, for the isotope's tabulated quadrupole moment Q (Stone, IAEA, INDC(NDS)-0833, 2021)."], "caution": "Some of these results are doubtful; see the notes after them.", "structure": {"cell": {"a": 7.643, "c": 14.545}, "sites": [["Sr", "12i", 0.0022, 0.3284, 0.6234], ["Cu", "2b", 0, 0, 0], ["Ag", "2c", "1/3", "2/3", 0.25]], "relaxed_in": "r²SCAN", "starting_structure": "a calculated one from the Alexandria database"}, "values": {"sites": {"Sr": {"Vzz_1e21_V_per_m2": -4.36, "asymmetry": 0.35, "isotope": "87Sr", "quadrupole_coupling_size_MHz": 32.1, "highest_NQR_line_MHz": 5.3}, "Cu": {"Vzz_1e21_V_per_m2": 0.36, "asymmetry": 0.0, "Vzz_axis": "along c", "isotope": "63Cu", "quadrupole_coupling_size_MHz": 1.94, "highest_NQR_line_MHz": 0.968}, "Ag": {"Vzz_1e21_V_per_m2": 0.95, "asymmetry": 0.0}}}, "ground_state": {"method": "r²SCAN", "program": "dft", "energy_above_hull_meV_per_atom": 51, "magnetic_order": "none"}, "notes_on_the_results": {"notes": ["At Cu, a coarser mesh of k-points changes the gradient by 13%.", "By Löwdin's projections, Cu's d orbitals hold 9.78 electrons, and dxy + dx²−y² − (dxz + dyz)/2 − dz² is 0.00, with z along the axis of Vzz. These counts move charge from anions to cations, so they compare only between sites with like neighbours, and to about 0.03 electron. A positive imbalance makes Vzz more positive, but uneven p orbitals, which aren't counted, often outweigh it.", "At Sr and Ag, a coarser mesh of k-points may change the gradient by up to a quarter, or by 0.04 × 10²¹ V/m² where it is small."]}, "run_times": {"this_property": ["r²SCAN single point with electric field gradients, 2 runs (16 atoms): 8 s (150 k-points) and 14 s (324 k-points) on 16 vCPUs (AMD EPYC).", "r²SCAN single point (16 atoms, 150 k-points): 16 s on 16 vCPUs (AMD EPYC).", "Together these used 10 vCPU-minutes."]}}